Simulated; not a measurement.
{"material": "Pd(001) on WO₃(001) (monoclinic tungsten trioxide structure)", "family": "metal films on oxides and halides", "design": {"metal": "Pd(001)", "substrate": "WO3(001)"}, "interface": "Pd(001) on WO₃(001) (monoclinic tungsten trioxide structure)", "metal_structure": "fcc", "model": "A clean film on a clean face, at 0 K. It is strained to a common cell with at least six of its atoms to a layer, and never to a smaller one or a multiple of that, even where the two lattices match, so it usually meets the face at many different sites. The work of adhesion is the work to part them, or twice the metal's surface energy if that is less. The contact angle follows from it by the Young–Dupré equation.", "method": "r²SCAN+rVV10 with PAW at 450 eV, in the DFT code. The learned potential PET-MAD searched for the face's reconstruction and the film's placing, and DFT relaxed the lowest that it found, with the ceramic's lower half held and the film's outer layers rigid. There is no dipole correction. Each material's crystal and surface energy, and an insulator's band edges, were calculated once beforehand, and aren't among this design's timed runs.", "check_against_measurements": {"summary": "The work of adhesion was compared with published wetting, mostly read at second hand (Harding 1970, Ogino 1973, Li 1992, Gladkikh 2015, and others). Nearly all is of liquid drops, whose works were divided by 0.78, the median ratio of the liquids' measured tensions to the calculated surface energies. On 46 pairs, changes were 0.73 J/m² off, against 0.84 for predicting none, but changes of substrate alone were no better than predicting none, and Fe, Co and Ni on silica came out about 1 J/m² too low. So the least change is supported only for a change of metal. A single contact angle, fitted to all pairs, does better, at 0.60. Pairs that reacted in the laboratory were left out, though some are allowed here, such as Ti on MgO. The angle was not scored, and the height and the barrier are unchecked. Three pairs that were found later, on Y₂O₃ and BaTiO₃, were missed by 0.4 to 0.6 J/m², and leave those figures nearly as they are. Only 16 of the listed crystals were compared, so the rest are unchecked, as are films of Sb, Bi and compounds.", "properties": {"work of adhesion": {"bar": "missed, with an error in a change of 0.73 J/m² where at most 0.45 was allowed, and 73% of signs right where 80% were needed", "least_change_taken_as_resolved": "0.8 J/m²"}}, "failed": {"a work of adhesion's change between two substrates": "an error in a change of 0.68 J/m², against a bar of 0.45 and 0.60 for predicting no change"}}, "known_limit": "The work to part is the strained film's, while the metal's surface energy is the unstrained one. The contact angle, the cap on the work of adhesion and any interface energy therefore mix the two, and may be biased where the strain changes the film's area by over 5%, as it does in this cell. The size of that bias wasn't calculated.", "warnings": ["A barrier below about 1 eV may be no barrier at all, since r²SCAN's Fermi level stops near its own conduction edge, which lies up to 0.8 eV below HSE06's.", "There is no Hubbard U, and no spin unless the metal is a magnet, so electrons that pass to the oxide's cations are poorly described."], "work_of_adhesion_J_per_m2": 0.71, "work_to_part_J_per_m2": 0.71, "work_to_part_before_sides_relax_J_per_m2": 0.94, "work_to_part_by_PET_MAD_J_per_m2": 0.45, "given_back_as_sides_relax_J_per_m2": {"film": 0.02, "ceramic": 0.21}, "contact_angle_degrees": 131, "metal_surface_energy_J_per_m2": 2.1, "ceramic_surface_energy_mean_of_both_faces_J_per_m2": 0.64, "first_layer_above_highest_ceramic_atom_angstrom": 1.65, "first_layer_to_nearest_ceramic_atom": {"Pd–O": {"least_angstrom": 2.14, "mean_angstrom": 2.63, "film_atoms": 8, "film_atoms_near_the_least": 4, "near_means_within_angstrom": 0.35}, "Pd–W": {"least_angstrom": 3.68, "mean_angstrom": 3.88, "film_atoms": 8, "film_atoms_near_the_least": 6, "near_means_within_angstrom": 0.35}}, "in_the_top_angstrom_of_a_cell_of_the_bare_face": "2 O", "area_angstrom2": 54.1, "film_principal_strains": [-0.0451, -0.0651], "angle_as_laid_between_film_shortest_in_plane_bond_and_face_shortest_repeat_degrees": 45.6, "k_mesh": [4, 4, 1], "electron_barrier_with_HSE06_edges_eV": 0.34, "ceramic_HSE06_gap_on_its_mesh_eV": 3.1, "barrier_range_over_the_middle_atoms_eV": 0.35, "barrier_definition": "The bulk's HSE06 conduction edge, lined up on the electrostatic potential at the slab's middle atoms, less the slab's r²SCAN+rVV10 Fermi level. The range is the span of those atoms' line-ups. That span is between single sites of a thin, relaxed slab, and isn't the mean's error. In 173 test designs the innermost atoms alone moved the mean by at most about 0.25 eV.", "bulk_HSE06_and_r2SCAN_edges_seconds_on_16_CPUs": 1172, "crystals": ["WO₃ is indexed in P21/c, with a = 7.277 Å, b = 7.432 Å, c = 10.402 Å, β = 132.9°, as DFT relaxed it. It started from the Crystallography Open Database's entry 2106382, which PET-MAD relaxed first."], "structure_relaxed_by_PET_MAD": {"cell_angstrom": [[7.277, 0.0, 0.0], [0.0, 7.432, 0.0], [0.0, 0.0, 34.726]], "elements": ["O", "O", "O", "O", "O", "W", "W", "O", "O", "W", "W", "O", "O", "O", "O", "O", "O", "O", "O", "O", "O", "W", "W", "O", "O", "W", "W", "O", "O", "O", "O", "O", "O", "O", "O", "O", "O", "W", "W", "O", "O", "W", "W", "O", "O", "O", "O", "O", "O", "O", "O", "O", "O", "W", "W", "O", "O", "W", "W", "O", "O", "O", "O", "O", "Pd", "Pd", "Pd", "Pd", "Pd", "Pd", "Pd", "Pd", "Pd", "Pd", "Pd", "Pd", "Pd", "Pd", "Pd", "Pd", "Pd", "Pd", "Pd", "Pd", "Pd", "Pd", "Pd", "Pd", "Pd", "Pd", "Pd", "Pd", "Pd", "Pd", "Pd", "Pd"], "positions_angstrom": [[2.496, 3.862, 5.516], [5.544, 0.292, 5.5], [6.014, 5.604, 7.262], [0.443, 0.199, 7.166], [0.349, 3.53, 7.195], [5.916, 3.893, 7.898], [2.147, 7.356, 7.901], [2.436, 1.771, 7.266], [1.993, 5.554, 7.687], [2.249, 3.606, 7.164], [5.81, 0.164, 7.158], [4.001, 7.247, 7.718], [4.058, 3.915, 7.767], [5.695, 1.956, 7.661], [6.216, 4.09, 9.584], [1.895, 0.189, 9.588], [6.154, 7.292, 9.467], [1.942, 3.378, 9.484], [2.492, 5.518, 11.187], [4.108, 3.466, 11.165], [4.07, 0.284, 11.188], [2.287, 7.246, 11.736], [5.888, 3.876, 11.767], [6.212, 1.935, 11.24], [5.605, 5.664, 11.728], [5.929, 0.155, 11.164], [2.243, 3.537, 11.184], [0.48, 4.001, 11.773], [0.415, 7.172, 11.783], [2.046, 1.812, 11.741], [2.609, 7.055, 13.41], [5.633, 3.508, 13.427], [2.61, 3.924, 13.506], [5.634, 0.377, 13.523], [6.142, 5.587, 15.218], [0.571, 0.193, 15.119], [0.46, 3.457, 15.129], [5.953, 3.856, 15.727], [2.352, 7.272, 15.739], [2.595, 1.76, 15.228], [2.074, 5.491, 15.692], [2.309, 3.554, 15.148], [5.994, 0.157, 15.176], [4.188, 7.17, 15.773], [4.115, 3.892, 15.796], [5.806, 1.875, 15.763], [6.281, 3.998, 17.462], [2.08, 0.129, 17.467], [6.455, 7.177, 17.344], [1.909, 3.368, 17.336], [2.215, 5.503, 19.245], [4.116, 3.812, 19.045], [4.231, -0.106, 19.059], [2.416, 7.321, 19.581], [5.925, 3.775, 19.58], [5.959, 1.854, 19.134], [6.036, 5.629, 19.679], [6.102, 0.025, 18.999], [2.251, 3.58, 19.003], [0.55, 3.615, 19.786], [0.514, 7.52, 19.82], [2.488, 1.849, 19.598], [2.792, 7.197, 21.302], [5.556, 3.465, 21.278], [9.042, 2.319, 22.962], [7.655, 0.026, 22.952], [9.805, 5.918, 22.999], [7.58, 4.507, 23.009], [6.198, 2.214, 22.973], [11.215, 0.809, 22.971], [5.435, 6.047, 23.021], [11.281, 3.751, 22.897], [11.291, 2.28, 25.189], [9.391, 0.506, 25.103], [11.278, 6.149, 25.25], [9.556, 4.207, 25.008], [7.642, 2.433, 25.224], [5.893, 0.497, 25.056], [7.653, 6.004, 25.217], [5.75, 4.214, 25.108], [9.468, 2.368, 27.28], [7.649, 0.51, 27.28], [9.468, 6.085, 27.28], [7.649, 4.227, 27.28], [5.83, 2.368, 27.28], [11.288, 0.51, 27.28], [5.83, 6.085, 27.28], [11.288, 4.227, 27.28], [11.288, 2.368, 29.226], [9.468, 0.51, 29.226], [11.288, 6.085, 29.226], [9.468, 4.227, 29.226], [7.649, 2.368, 29.226], [5.83, 0.51, 29.226], [7.649, 6.085, 29.226], [5.83, 4.227, 29.226]]}, "structure_relaxed_by_DFT": {"cell_angstrom": [[7.277, 0.0, 0.0], [0.0, 7.432, 0.0], [0.0, 0.0, 34.726]], "elements": ["O", "O", "O", "O", "O", "W", "W", "O", "O", "W", "W", "O", "O", "O", "O", "O", "O", "O", "O", "O", "O", "W", "W", "O", "O", "W", "W", "O", "O", "O", "O", "O", "O", "O", "O", "O", "O", "W", "W", "O", "O", "W", "W", "O", "O", "O", "O", "O", "O", "O", "O", "O", "O", "W", "W", "O", "O", "W", "W", "O", "O", "O", "O", "O", "Pd", "Pd", "Pd", "Pd", "Pd", "Pd", "Pd", "Pd", "Pd", "Pd", "Pd", "Pd", "Pd", "Pd", "Pd", "Pd", "Pd", "Pd", "Pd", "Pd", "Pd", "Pd", "Pd", "Pd", "Pd", "Pd", "Pd", "Pd", "Pd", "Pd", "Pd", "Pd"], "positions_angstrom": [[2.496, 3.862, 5.516], [5.544, 0.292, 5.5], [6.014, 5.604, 7.262], [0.443, 0.199, 7.166], [0.349, 3.53, 7.195], [5.916, 3.893, 7.898], [2.147, 7.356, 7.901], [2.436, 1.771, 7.266], [1.993, 5.554, 7.687], [2.249, 3.606, 7.164], [5.81, 0.164, 7.158], [4.001, 7.247, 7.718], [4.058, 3.915, 7.767], [5.695, 1.956, 7.661], [6.216, 4.09, 9.584], [1.895, 0.189, 9.588], [6.154, 7.292, 9.467], [1.942, 3.378, 9.484], [2.492, 5.518, 11.187], [4.108, 3.466, 11.165], [4.07, 0.284, 11.188], [2.287, 7.246, 11.736], [5.888, 3.876, 11.767], [6.212, 1.935, 11.24], [5.605, 5.664, 11.728], [5.929, 0.155, 11.164], [2.243, 3.537, 11.184], [0.48, 4.001, 11.773], [0.415, 7.172, 11.783], [2.046, 1.812, 11.741], [2.609, 7.055, 13.41], [5.633, 3.508, 13.427], [2.61, 3.924, 13.506], [5.634, 0.377, 13.523], [6.168, 5.593, 15.187], [0.567, 0.237, 15.106], [0.471, 3.45, 15.116], [5.981, 3.845, 15.728], [2.33, 7.305, 15.74], [2.621, 1.777, 15.219], [2.056, 5.515, 15.675], [2.333, 3.58, 15.163], [5.978, 0.141, 15.183], [4.179, 7.169, 15.768], [4.129, 3.935, 15.784], [5.786, 1.888, 15.757], [6.316, 4.008, 17.451], [2.062, 0.17, 17.46], [6.468, 7.16, 17.314], [1.92, 3.395, 17.311], [2.21, 5.523, 19.219], [4.13, 3.823, 19.002], [4.236, -0.124, 19.007], [2.419, 7.385, 19.573], [5.943, 3.732, 19.574], [5.948, 1.836, 19.116], [6.059, 5.618, 19.667], [6.101, -0.015, 18.978], [2.269, 3.64, 18.982], [0.562, 3.593, 19.779], [0.522, 7.536, 19.802], [2.517, 1.878, 19.586], [2.831, 7.218, 21.277], [5.526, 3.45, 21.259], [8.976, 2.399, 22.897], [7.648, 0.048, 22.931], [9.775, 5.919, 22.952], [7.501, 4.584, 22.944], [6.182, 2.213, 22.943], [11.15, 0.881, 22.906], [5.37, 6.122, 22.941], [11.277, 3.776, 22.875], [11.299, 2.3, 25.151], [9.421, 0.499, 25.043], [11.269, 6.102, 25.202], [9.516, 4.188, 24.978], [7.633, 2.38, 25.186], [5.855, 0.473, 25.032], [7.659, 6.025, 25.184], [5.78, 4.212, 25.051], [9.472, 2.349, 27.219], [7.653, 0.491, 27.219], [9.472, 6.065, 27.219], [7.653, 4.207, 27.219], [5.833, 2.349, 27.219], [11.291, 0.491, 27.219], [5.833, 6.065, 27.219], [11.291, 4.207, 27.219], [11.291, 2.349, 29.164], [9.472, 0.491, 29.164], [11.291, 6.065, 29.164], [9.472, 4.207, 29.164], [7.653, 2.349, 29.164], [5.833, 0.491, 29.164], [7.653, 6.065, 29.164], [5.833, 4.207, 29.164]]}, "run_times": ["search of a film's placings with PET-MAD (96 atoms): 111 s on 16 vCPUs (AMD EPYC).", "r²SCAN+rVV10 relaxation of a slab, 5 runs (32 to 96 atoms): 26 to 317 s each on 16 vCPUs (AMD EPYC).", "r²SCAN+rVV10 levels of a slab (96 atoms): 84 s on 16 vCPUs (AMD EPYC)."]}